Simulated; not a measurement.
{"formula": "Ti6Rh5Ga", "space_group": "Immm", "property": "Bader charges", "method": {"name": "r²SCAN, with Bader's analysis of the density", "program": "our DFT code", "known_error": "In our tests on over 100 crystals, our DFT code's and VASP's mean charges of an element differed by 0.01 e in the median, and by about 0.3 e at most, in perchlorates, where our DFT code's match a calculation with all the electrons."}, "notes": ["Sites are numbered by element in the order of the structure's list, and are given only where an element's atoms differ by 0.05 e or more.", "A Bader charge is not an oxidation state: in a salt it's usually smaller, and in an alloy it also counts how the atoms share the space.", "Our own script averages the atoms' charges, and gives any maximum of the density on a bond between two like atoms of a non-metal or metalloid to those atoms.", "Electrons between the atoms, as in an electride, count as an atom's unless the density has a maximum there."], "caution": "The crystal's structure or ground state is in some doubt; see the notes after the results.", "values": {"mean_charges_e": {"Ti": 1.35, "Rh": -1.47, "Ga": -0.73}, "charges_of_unlike_sites_e": {"Rh1": -1.51, "Rh2": -1.4, "Rh3": -1.52}, "mean_basin_volumes_Å3": {"Ti": 10.0, "Rh": 20.2, "Ga": 17.1}}, "structure": {"cell": {"a": 4.099, "b": 7.079, "c": 12.271}, "sites": [["Ti", "4g", 0, 0.2416, 0], ["Ti", "8l", 0, 0.2554, 0.3315], ["Rh", "2b", 0, 0.5, 0.5], ["Rh", "4i", 0, 0, 0.17], ["Rh", "4j", 0.5, 0, 0.3396], ["Ga", "2c", 0.5, 0.5, 0]], "relaxed_in": "r²SCAN", "starting_structure": "a calculated one from the Alexandria database"}, "ground_state": {"method": "r²SCAN", "program": "our DFT code", "energy_above_hull_meV_per_atom": 65, "magnetic_order": "antiferromagnetic"}, "notes_on_the_results": {"notes": ["The remaining notes are on the crystal's structure and ground state.", "DFT often gives a metal weak moments that the real one lacks, so this one's may not be real."]}, "run_times": {"this_property": ["Our DFT code, r²SCAN single point with Bader charges (12 atoms, 480 k-points, spin-polarised): 68 s on 16 vCPUs (AMD EPYC)."]}}